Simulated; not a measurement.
{"property": "core-level binding energies and their shifts (XPS)", "surface": "bare Mo(110)", "species": "What this step leaves on the surface.", "step": "Dissociative adsorption, on bare Mo(110): GaMe₃ dissociates at its bond to Me", "equation": "GaMe₃ → GaMe₂* + Me*", "notation": "A star marks what is bound to the surface. Me is methyl.", "molecules": ["GaMe₃, trimethylgallium (TMGa)"], "structure_from": "r²SCAN+rVV10 in our DFT code relaxed it, after a search with a learned potential. In that functional the step's energy is -2.83 eV, where a negative one is downhill. That doesn't show that the step occurs, and the product may have lower forms.", "series": ["Core levels after a step on several surfaces: GaMe₃ dissociates at its bond to Me, changing the surface", "Core levels after a step on bare Mo(110): MMe₃ dissociates at its bond to Me, changing the central atom M"], "slab": "The slab was cut from the bulk crystal, with 4 atomic layers. The lowest 2 are held at the bulk's places. Here its cell has 64 Mo, Ga, 3 C and 9 H in all, on 1.12 nm², which makes 0.89 of the added species per nm².", "definition": "A binding energy is the energy that takes one electron out of that atom's core shell, with the other electrons relaxed and the nuclei held, as in the main line of an X-ray photoelectron spectrum (XPS). It counts from the Fermi level. For a shift from a gas, the clean face's work function is added. A shift is this line less the other, so that a positive one is a higher binding energy. Its initial-state part is the change in the depth of the shell's Kohn–Sham level without a hole, and its final-state part is the rest, which is negative where the hole is better screened. Satellites, multiplets and vibrations are left out.", "method": "Plane-wave PAW DFT in VASP 6.6.1, in r²SCAN, RPBE and PBEsol, all on that one structure, with a cutoff of 450 eV, real-space projectors, Gaussian smearing of 0.15 eV, a Γ-centred 3×3 mesh, and the Coulomb kernel cut off across the vacuum. The PAW files are Mo_sv, Ga_d, C and H. Each energy is the difference of two self-consistent total energies, with and without the hole (ΔSCF). The hole is spherical and has no spin, and the rest of the core is frozen. The runs have no spin. The electron goes to the Fermi level. Our own classical correction, for a charge and its mirror image with the calculated dipole, takes out the repulsion of the hole's periodic images. Charges are Bader's, from critic2, and count the hole's own. They're only a rough guide to a shift, since a hole makes its atom's basin swell, and the border between two atoms of one element moves easily. So a species' gain of Bader electrons overstates what the hole draws from the slab, most of all where its atom is bonded to the surface. A bond here is a distance within about 0.4 Å of the sum of two covalent radii.", "scale": "The calculation gives only differences, so each functional is made to match one measured line of each element, which no shift depends on: Ga 2p3/2 at 1116.4 eV from the Fermi level in gallium (as given by the X-Ray Data Booklet); C 1s at 290.84 eV in CH4 gas (as given by Wang and Chong, 2025); Mo 3d5/2 at 227.9 eV from the Fermi level in molybdenum (as given by the X-Ray Data Booklet).", "known_errors": "Our lab check was on faces of metals, clean and with atoms or small molecules. r²SCAN missed 19 measured shifts of the substrate's own top atoms by 0.07 eV on average, or 20% of their mean size (RPBE by 0.06 eV and PBEsol by 0.06 eV), and by 0.1 at most, and had the right sign in 15 of the 15 of 0.2 eV or more. It missed 34 binding energies by 0.20 eV on average, or 0.05% (RPBE by 0.26 eV and PBEsol by 0.27 eV), and by 0.7 at most. In a change of those from one species or surface to another it missed by 0.29 eV, or 23% of the changes' mean size. That met our own marks. It had no case like this one, with such a species on this sort of substrate, so these values' errors may be larger. The scale of Ga is set in a metallic crystal, and carries over to other materials less well. On such scales r²SCAN's binding energies of gases were off from measurements by -0.1 to +0.1 eV for Sn, -1.2 to -0.3 eV for Ti, -1.1 to -0.3 eV for Cr, +0.3 to +0.4 eV for Fe and +0.2 to +0.9 eV for Co (at most 0.3%), and no other element was tested. A distance between such a line and another element's has that error too, and shifts between like compounds should be surer. On the molecules by which we chose the PAW files, r²SCAN's shifts differed on average from those of all-electron PySCF, whose whole core relaxes, by 0.04 eV for Ga (2%; 4 molecules; 0.29 eV in the final-state part alone), 0.05 eV for C (1%; 10 molecules; 0.03 eV in the final-state part alone) and 0.17 eV for Mo (3%; 4 molecules; 0.04 eV in the final-state part alone). In tests on Al, Cu or Ru, a line moved by 0.02 eV on average and 0.07 at most with the holes twice as far apart, at the same coverage (6 holes, in PBEsol); by 0.01 eV on average and 0.02 at most with a finer k-mesh (6 holes, in PBEsol); by 0.04 eV on average and 0.14 at most with a cutoff of 600 eV and exact projectors (6 holes, in r²SCAN). At the top of a tall species the holes' distance moved one by 0.11 eV. No thicker slab of a metal was tested. No shift of a surface species from a free molecule was checked against measurements, and such a one also has the error of the face's vacuum level. The lines are for this coverage, and include the field of the species in the other cells. In three PBEsol tests outside metals, a quarter of the coverage moved a line by 0.14 to 0.37 eV, or 14 to 27% of the species' change to the vacuum level. A line also depends on its structure: bonds 0.02 Å shorter moved one molecule's Hf 4f by 0.22 eV.", "substrate": {"about": "Its own lines are of a hole in a supercell of 64 atoms of the bulk crystal, at the slab's calculated lattice. The scales' crystals have lattices of their own, so even a pure metal's line can differ a little from the one that sets its scale.", "binding_energy_eV": {"Mo 3d5/2": {"r²SCAN": 227.9, "RPBE": 227.9, "PBEsol": 227.9}}, "clean_face's_work_function_eV": {"r²SCAN": 4.63, "RPBE": 4.45, "PBEsol": 4.74}, "work_function_with_the_species_in_r²SCAN_eV": 4.14}, "lines": [{"line": "Ga 2p3/2", "atom": "Ga1", "which_is": "Ga in C2H6Ga, bonded to 2 C, and to 4 Mo of the surface", "atoms_like_it_with_itself": 1, "bond_lengths_ang": {"C": [1.97, 2.05], "surface Mo": [2.61, 2.63, 2.97, 3.13]}, "height_over_the_clean_face's_outermost_heavy_atom_ang": 2.1, "binding_energy_eV": {"r²SCAN": 1116.05, "RPBE": 1116.06, "PBEsol": 1116.04}, "shifts": [{"from": "free GaMe3's Ga bonded to 3 C", "eV": {"r²SCAN": -2.48, "RPBE": -2.5, "PBEsol": -2.29}, "initial-state_part_in_r²SCAN_eV": 0.89, "final-state_part_in_r²SCAN_eV": -3.37}], "in_r²SCAN": {"bader_charge_without_and_with_the_hole_e": [0.49, 0.39], "species'_gain_of_bader_electrons_with_the_hole": 1.03, "correction_for_the_hole's_images_already_included_eV": 0.0}}, {"line": "C 1s", "atom": "C2", "which_is": "C in CH3, bonded to 3 H, and to 3 Mo of the surface", "atoms_like_it_with_itself": 1, "bond_lengths_ang": {"H": [1.11, 1.12, 1.12], "surface Mo": [2.31, 2.41, 2.42]}, "height_over_the_clean_face's_outermost_heavy_atom_ang": 1.8, "binding_energy_eV": {"r²SCAN": 284.2, "RPBE": 284.26, "PBEsol": 284.31}, "shifts": [{"from": "free GaMe3's C bonded to 3 H and Ga", "eV": {"r²SCAN": -0.74, "RPBE": -0.85, "PBEsol": -0.63}, "initial-state_part_in_r²SCAN_eV": 2.31, "final-state_part_in_r²SCAN_eV": -3.05}], "in_r²SCAN": {"bader_charge_without_and_with_the_hole_e": [-0.58, -1.29], "species'_gain_of_bader_electrons_with_the_hole": 0.65, "correction_for_the_hole's_images_already_included_eV": 0.0}}, {"line": "C 1s", "atom": "C3", "which_is": "C in C2H6Ga, bonded to 3 H and Ga, and to Mo of the surface", "atoms_like_it_with_itself": 1, "bond_lengths_ang": {"H": [1.09, 1.09, 1.11], "Ga": [2.05], "surface Mo": [2.62]}, "height_over_the_clean_face's_outermost_heavy_atom_ang": 2.7, "binding_energy_eV": {"r²SCAN": 283.43, "RPBE": 283.5, "PBEsol": 283.53}, "shifts": [{"from": "free GaMe3's C bonded to 3 H and Ga", "eV": {"r²SCAN": -1.51, "RPBE": -1.61, "PBEsol": -1.41}, "initial-state_part_in_r²SCAN_eV": 1.37, "final-state_part_in_r²SCAN_eV": -2.88}], "in_r²SCAN": {"bader_charge_without_and_with_the_hole_e": [-0.48, -1.25], "species'_gain_of_bader_electrons_with_the_hole": 0.64, "correction_for_the_hole's_images_already_included_eV": -0.02}}, {"line": "C 1s", "atom": "C4", "which_is": "C in C2H6Ga, bonded to 3 H and Ga", "atoms_like_it_with_itself": 1, "bond_lengths_ang": {"H": [1.09, 1.09, 1.09], "Ga": [1.97]}, "height_over_the_clean_face's_outermost_heavy_atom_ang": 3.7, "binding_energy_eV": {"r²SCAN": 283.44, "RPBE": 283.53, "PBEsol": 283.52}, "shifts": [{"from": "free GaMe3's C bonded to 3 H and Ga", "eV": {"r²SCAN": -1.5, "RPBE": -1.58, "PBEsol": -1.41}, "initial-state_part_in_r²SCAN_eV": 0.85, "final-state_part_in_r²SCAN_eV": -2.35}], "in_r²SCAN": {"bader_charge_without_and_with_the_hole_e": [-0.36, -1.2], "species'_gain_of_bader_electrons_with_the_hole": 0.67, "correction_for_the_hole's_images_already_included_eV": -0.09}}, {"line": "Mo 3d5/2", "atom": "Mo5", "which_is": "surface Mo bonded to 10 Mo, and to C and Ga of the species", "atoms_like_it_with_itself": 2, "bond_lengths_ang": {"Mo": "2.68 to 3.17", "species C": [2.31], "species Ga": [3.13]}, "height_over_the_clean_face's_outermost_heavy_atom_ang": 0.1, "binding_energy_eV": {"r²SCAN": 227.79, "RPBE": 227.78, "PBEsol": 227.78}, "shifts": [{"from": "the substrate's own line", "eV": {"r²SCAN": -0.11, "RPBE": -0.12, "PBEsol": -0.12}, "initial-state_part_in_r²SCAN_eV": -0.01, "final-state_part_in_r²SCAN_eV": -0.1}], "in_r²SCAN": {"bader_charge_without_and_with_the_hole_e": [0.24, -0.22], "range_of_the_like_atoms'_initial-state_shifts_from_this_one_eV": [0.0, 0.08], "correction_for_the_hole's_images_already_included_eV": 0.0}}, {"line": "Mo 3d5/2", "atom": "Mo6", "which_is": "surface Mo bonded to 10 Mo, and to Ga of the species", "atoms_like_it_with_itself": 2, "bond_lengths_ang": {"Mo": "2.65 to 3.23", "species Ga": [2.63]}, "height_over_the_clean_face's_outermost_heavy_atom_ang": 0.0, "binding_energy_eV": {"r²SCAN": 227.68, "RPBE": 227.66, "PBEsol": 227.67}, "shifts": [{"from": "the substrate's own line", "eV": {"r²SCAN": -0.21, "RPBE": -0.23, "PBEsol": -0.23}, "initial-state_part_in_r²SCAN_eV": -0.12, "final-state_part_in_r²SCAN_eV": -0.09}], "in_r²SCAN": {"bader_charge_without_and_with_the_hole_e": [-0.02, -0.48], "correction_for_the_hole's_images_already_included_eV": 0.0}}, {"line": "Mo 3d5/2", "atom": "Mo7", "which_is": "surface Mo bonded to 10 Mo, and to C of the species", "atoms_like_it_with_itself": 2, "bond_lengths_ang": {"Mo": "2.66 to 3.17", "species C": [2.41]}, "height_over_the_clean_face's_outermost_heavy_atom_ang": 0.0, "binding_energy_eV": {"r²SCAN": 227.76, "RPBE": 227.74, "PBEsol": 227.74}, "shifts": [{"from": "the substrate's own line", "eV": {"r²SCAN": -0.14, "RPBE": -0.16, "PBEsol": -0.16}, "initial-state_part_in_r²SCAN_eV": 0.0, "final-state_part_in_r²SCAN_eV": -0.14}], "in_r²SCAN": {"bader_charge_without_and_with_the_hole_e": [0.12, -0.31], "correction_for_the_hole's_images_already_included_eV": 0.0}}], "agreement_of_the_functionals": {"shifts_whose_sign_they_agree_on": 7, "shifts_whose_sign_they_disagree_on": 0, "their_mean_span": "0.12 eV, or 13% of the shifts' mean size"}, "clean_face's_top_atoms'_binding_energies_in_r²SCAN_eV": ["Mo bonded to 10 Mo, 0.0 Å deep: 227.71", "Mo bonded to 14 Mo, 2.1 Å deep: 228.03"], "structure": {"about": "In Å, with z along the outward normal. The atoms with lines are numbered, and the rest of the species and the slab's nearest atoms follow.", "cell_ang": [[10.891, 0.0, 0.0], [-3.63, 10.268, 0.0], [0.0, 0.0, 21.0]], "atoms": ["Ga1 0.00 0.00 0.00", "C2 -3.23 2.20 -0.37", "C3 -1.24 -1.51 0.62", "C4 0.63 0.95 1.60", "Mo5 -1.95 1.30 -2.07", "Mo6 0.76 1.36 -2.12", "Mo7 -2.91 3.85 -2.09", "H -3.20 3.25 0.01", "H -2.47 1.67 0.24", "H -4.21 1.81 0.01", "H -2.00 -1.01 1.22", "H -0.56 -2.09 1.25", "H -1.77 -2.26 0.00", "H 1.19 1.85 1.35", "H -0.22 1.22 2.23", "H 1.28 0.28 2.17", "Mo -4.69 1.34 -2.09", "Mo -1.11 -1.27 -1.99", "Mo 1.65 2.61 -4.28", "Mo -3.79 2.59 -4.26", "Mo -1.09 2.60 -4.25", "Mo -0.17 0.03 -4.26", "Mo -2.89 0.03 -4.24", "Mo -0.17 3.88 -2.13", "Mo -3.79 6.40 -2.15", "Mo -1.98 5.18 -4.28", "Mo 3.49 1.32 -2.13", "Mo 1.66 -1.25 -2.12", "Mo -5.69 3.92 -2.14", "Mo -6.54 6.44 -2.15", "Mo 2.54 3.88 -2.13", "Mo 2.56 0.03 -4.26", "Mo -4.70 5.16 -4.26", "Mo -3.82 -1.26 -2.15", "Mo -1.09 6.45 -2.13"]}, "run_times": ["the ground state of a slab in VASP, in PBEsol and then RPBE and then r²SCAN (77 atoms): 3,500 s on 16 vCPUs (AMD EPYC).", "a core hole of a slab in VASP, in PBEsol and then RPBE and then r²SCAN, 7 runs (77 atoms): 1,891 to 4,423 s each on 16 vCPUs (AMD EPYC, Intel Xeon)."]}